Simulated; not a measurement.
{"formula": "Ba3FeSbO7", "space_group": "I4mm", "property": "electronic permittivity and Born charges", "method": {"name": "HSE06 perturbation theory, with the ions held, on the structure from r²SCAN+U (U = 2.5 eV on Fe), in its magnetic order and averaged over that order's domains", "program": "dft", "known_error": "In our tests of HSE06 on 15 magnetic insulators, beside four in which it gave no value or didn't finish, the electronic permittivity was typically 6% from the measured one, and no crystal's mean error was much over 10%, except in two compounds of Eu, whose values were 20 and 51% too high."}, "notes": ["The indices and the reflectance, at normal incidence, hold well below the gap and above the vibrations, and the polarisability is by Clausius and Mossotti's relation. A single permittivity is a mean over directions, and the single index and the reflectance follow from the mean electronic permittivity. The principal indices are listed lowest first, and the birefringence is their spread.", "Tensors have x along a and y in the plane of a and b, and a Born tensor is that of the atom at its site's listed position, with a row for each direction of the field. An element's sites are numbered in the structure's order.", "The structure's stability wasn't tested in HSE06.", "The values leave out spin–orbit coupling.", "The remaining notes are on the crystal's structure and ground state.", "In our tests on oxides, the gap in r²SCAN with a U missed measured ones by 0.5 eV on average, and was about as often too wide as too narrow.", "r²SCAN+U can choose the wrong magnetic order, or give one to a crystal that really has none."], "caution": "Some of these results are doubtful; see the notes after them.", "structure": {"cell": {"a": 4.035, "c": 22.275}, "sites": [["Ba", "2a", 0, 0, 0], ["Ba", "2a", 0, 0, 0.1688], ["Ba", "2a", 0, 0, 0.37], ["Fe", "2a", 0, 0, 0.574], ["Sb", "2a", 0, 0, 0.777], ["O", "2a", 0, 0, 0.486], ["O", "2a", 0, 0, 0.6914], ["O", "2a", 0, 0, 0.8661], ["O", "4b", 0, 0.5, 0.0839], ["O", "4b", 0, 0.5, 0.2811]], "relaxed_in": "r²SCAN+U (U = 2.5 eV on Fe)", "starting_structure": "a calculated one, made by putting other elements into a structure from the Materials Project or the Crystallography Open Database and relaxing it with the learned potential PET-OMat"}, "values": {"electronic_permittivity": 4.19, "refractive_index": 2.05, "principal_refractive_indices": [2.007, 2.068, 2.068], "birefringence": 0.061, "reflectance_below_the_gap": 0.118, "electronic_polarisability_Å3_per_formula_unit": 22.3, "electronic_permittivity_tensor": [[4.28, 0, 0], [0, 4.28, 0], [0, 0, 4.03]], "born_charges_e": [{"site": "Ba1", "mean": 2.59, "tensor": [[2.71, 0, 0], [0, 2.71, 0], [0, 0, 2.36]]}, {"site": "Ba2", "mean": 2.74, "tensor": [[2.7, 0, 0], [0, 2.7, 0], [0, 0, 2.83]]}, {"site": "Ba3", "mean": 2.79, "tensor": [[2.57, 0, 0], [0, 2.57, 0], [0, 0, 3.21]]}, {"site": "Fe", "mean": 3.8, "tensor": [[4.32, 0, 0], [0, 4.32, 0], [0, 0, 2.77]]}, {"site": "Sb", "mean": 5.02, "tensor": [[5.53, 0, 0], [0, 5.53, 0], [0, 0, 3.99]]}, {"site": "O1", "mean": -2.42, "tensor": [[-2.05, 0, 0], [0, -2.05, 0], [0, 0, -3.16]]}, {"site": "O2", "mean": -2.1, "tensor": [[-1.92, 0, 0], [0, -1.92, 0], [0, 0, -2.47]]}, {"site": "O3", "mean": -2.25, "tensor": [[-2.14, 0, 0], [0, -2.14, 0], [0, 0, -2.48]]}, {"site": "O4", "mean": -2.65, "tensor": [[-3.81, 0, 0], [0, -2.31, 0], [0, 0, -1.81]]}, {"site": "O5", "mean": -2.44, "tensor": [[-3.88, 0, 0], [0, -1.72, 0], [0, 0, -1.71]]}]}, "ground_state": {"method": "r²SCAN+U", "program": "dft", "energy_above_hull_meV_per_atom": 2, "magnetic_order": "antiferromagnetic"}, "notes_on_the_results": {"notes": ["Those differ slightly, which adds to the error of any difference between the runs, and can by itself fail a check.", "The field's k-mesh was a little too coarse. So HSE06's response is corrected by half of the change that PBEsol+U shows from that mesh to a converged one, since HSE06's electronic permittivity changed by about that share in our tests. Uncorrected, the mean electronic permittivity is 4.16."]}, "run_times": {"this_property": ["HSE06 single point (24 atoms, 15 k-points, spin-polarised): 28 s on 16 vCPUs (AMD EPYC).", "HSE06 DFPT permittivity and Born charges with their ground state (24 atoms, 15 k-points, spin-polarised): 34 min on 32 vCPUs (Intel Xeon).", "PBEsol+U single point (24 atoms, 32 k-points, spin-polarised): 21 s on 4 vCPUs (AMD EPYC).", "PBEsol+U single point (24 atoms, 100 k-points, spin-polarised): 14 s on 16 vCPUs (AMD EPYC).", "PBEsol+U single point with band energies, 2 runs (24 atoms, 100 k-points, spin-polarised): 30 s (bands at 30 k-points) and 34 s (bands at 50 k-points) on 16 vCPUs (AMD EPYC).", "PBEsol+U DFPT permittivity and Born charges with their ground state (24 atoms, 15 k-points, spin-polarised): 95 s on 16 vCPUs (AMD EPYC).", "PBEsol+U DFPT permittivity and Born charges with their ground state (24 atoms, 64 k-points, further k-points of its own for the field's response, spin-polarised): 67 s on 16 vCPUs (AMD EPYC).", "Together these used 19 vCPU-hours."]}}